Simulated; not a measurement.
{"formula": "La2PtCu3Sn4", "space_group": "P-4m2", "property": "orbital make-up of the electronic states", "method": {"name": "r²SCAN, with Löwdin's projections of the states", "program": "our DFT code", "known_error": "In our tests on 61 crystals, our DFT code and VASP agreed within 0.05 eV on a centre and 1 point on a share nine times in ten, but another choice of orbitals often changes a share by 10 to 60% of itself, and typically moves a centre by 0.1 eV, or by 0.3 for an early metal's d and 0.7 for a metal's p."}, "notes": ["Our DFT code projects the states on free atoms' orbitals, made orthogonal by Löwdin's method, and our own script averages over energy, so counts and shares are approximate.", "A shell's centre is the mean energy of the middle 80% of its filled states, over all its element's atoms, and its marks are the means around their 10% and 90% points. Its count includes its share of the bonds, so a formally empty shell has one too.", "Energies are from the Fermi level, and states are counted down to −12 eV, or −17 for La 5d, Sn 5s and Sn 5p. A shell may have gaps between its marks, so its centre is a mean and needn't be a level. Weight in a distant band can pull a mark far out, and the centre too.", "Densities of states are of both spins, and are converged to about 5%, except beside narrow peaks and in dips. Those at the Fermi level are averaged over about 0.1 eV, so beside a steep edge they take in its tail.", "The rest of the states lies in shells that aren't named, such as most elements' outer s, or in no orbital, as between the atoms. Most metals' empty p shells aren't projected on, so their neighbours' counts and shares take in part of that weight.", "The d shell of La is wide enough to take in part of the neighbours' states, so its weight in the filled states and at the Fermi level can be too high.", "The f shell of La is empty in the free atom, so its count is mixed in from other states, and its weight in the filled states and at the Fermi level depends much on the projection.", "These states are calculated without spin–orbit coupling, which would split Pt 5d and Sn 5p."], "structure": {"cell": {"a": 4.554, "c": 10.535}, "sites": [["La", "2g", 0, 0.5, 0.2402], ["Pt", "1a", 0, 0, 0], ["Cu", "1b", 0.5, 0.5, 0], ["Cu", "2g", 0, 0.5, 0.6296], ["Sn", "1c", 0.5, 0.5, 0.5], ["Sn", "1d", 0, 0, 0.5], ["Sn", "2g", 0, 0.5, 0.8713]], "relaxed_in": "r²SCAN", "starting_structure": "a calculated one from the Alexandria database"}, "values": {"filled_shells": {"La 5d": {"electrons_per_atom": 2.2, "centre_eV": -2.33, "lower_mark_eV": -7.0, "upper_mark_eV": -0.3}, "La 4f": {"electrons_per_atom": 0.2, "centre_eV": -1.68, "lower_mark_eV": -4.7, "upper_mark_eV": -0.2}, "Pt 5d": {"electrons_per_atom": 9.1, "centre_eV": -3.39, "lower_mark_eV": -4.8, "upper_mark_eV": -1.6}, "Cu 3d": {"electrons_per_atom": 9.7, "centre_eV": -3.33, "lower_mark_eV": -4.1, "upper_mark_eV": -2.5}, "Sn 5s": {"electrons_per_atom": 1.4, "centre_eV": -7.67, "lower_mark_eV": -9.7, "upper_mark_eV": -2.5}, "Sn 5p": {"electrons_per_atom": 2.9, "centre_eV": -3.01, "lower_mark_eV": -6.0, "upper_mark_eV": -0.7}}, "states_at_the_fermi_level_per_eV_per_atom": 0.41, "mean_states_per_eV_per_atom_in_ranges_from_the_fermi_level": {"−1.5 to 0 eV": 0.52, "−0.3 to 0 eV": 0.42, "0 to 0.3 eV": 0.4, "0 to 1.5 eV": 0.34}, "shares_at_the_fermi_level_percent": {"Sn 5p": 36, "La 5d": 29, "Pt 5d": 8, "Cu 3d": 8, "Sn 5s": 6, "La 4f": 5, "the rest": 8}, "states_at_the_fermi_level_per_eV_per_atom_of_its_element": {"La 5d": 0.6, "La 4f": 0.1, "Pt 5d": 0.33, "Cu 3d": 0.11, "Sn 5s": 0.059, "Sn 5p": 0.36}}, "ground_state": {"method": "r²SCAN", "program": "our DFT code", "energy_above_hull_meV_per_atom": 32, "magnetic_order": "none"}, "notes_on_the_results": {"notes": ["Within 1.5 eV of the Fermi level the density of states, per eV and atom and averaged over about 0.1 eV, is highest (0.63) at the lower end of that range. Within 1.5 eV of the Fermi level it is lowest (0.22) at +0.70 eV."]}, "run_times": {"this_property": ["Our DFT code, r²SCAN single point with density of states (10 atoms, 256 k-points, 1,575-point k-mesh for the density of states): 34 s on 16 vCPUs (AMD EPYC)."]}}